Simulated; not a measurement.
{"formula": "PbWO4", "space_group": "I4_1/a", "property": "each d shell's own U and V, and the gap and moments with them", "method": {"name": "linear response for U and V in r²SCAN, starting from the crystal as relaxed in r²SCAN", "program": "dft", "settings": {"element": "W"}, "run_in": "r²SCAN+U+V", "as_run": ["The DFT code calculated U and V by linear response in r²SCAN, without spin and with no atom moved, and repeated that until they were self-consistent."], "by_quantity": ["band gap: r²SCAN with its own U and V"], "in_general": "U, the repulsion within a d shell, and V, that with the ligands' p shells, come from their occupations' response to shifted levels, self-consistently in r²SCAN, on the ground state's structure and magnetic order. A U belongs to its functional and orbitals, here the 2+ ions'. Gaps missed measured ones by 0.4 eV on average in chlorides, bromides and chalcogenides, and 1 in oxides. MnF₂'s is over 3 eV too narrow. The DFT code calculates the states, their responses and each U and V. Our own scripts take means, gaps and orbitals' shares from its outputs, and the middle of any V that it gives only as a range.", "caveats": ["U and V are calculated, but the orbitals on which they act were chosen here partly for giving gaps nearer to some measured ones, perhaps including this crystal's."]}, "notes": ["The DFT code calculated U and V by linear response in r²SCAN, without spin and with no atom moved, and repeated that until they were self-consistent."], "structure": {"origin_choice": 2, "cell": {"a": 5.482, "c": 12.029}, "sites": [["Pb", "4a", 0, 0.25, 0.125], ["W", "4b", 0, 0.25, 0.625], ["O", "16f", 0.1412, 0.0182, 0.7073]], "relaxed_in": "r²SCAN", "starting_structure": "a measured one from the Crystallography Open Database"}, "values": {"mean_U_by_linear_response_in_r²SCAN_in_eV": 3.36, "mean_V_to_the_ligands_by_linear_response_in_r²SCAN_in_eV": 1.02, "band_gap_by_r²SCAN+U+V_in_eV": 4.08, "band_gap_by_r²SCAN+U_with_its_own_U_and_no_V_in_eV": 3.8, "largest_moment_of_an_atom_by_r²SCAN+U+V_in_μB": 0}, "notes_on_the_results": {"notes": ["U: W 3.36 eV. V: W–O 1.02 eV at 1.79 Å.", "Raising the d levels of one W atom drives electrons out of its shell at 0.392 per eV with the potential held, and at 0.169 once the other electrons have responded. U is roughly the difference of those two rates' reciprocals.", "Occupations of the natural d orbitals, out of 1: W, 3.61 electrons, 0.37 × 3, 0.34 × 2 of each spin.", "Band gap: U and V give 4.08 eV, the same U alone gives 3.80 eV, and plain r²SCAN gives 3.66 eV.", "Within 0.3 eV of the k-mesh's band edges, the valence band is 71% O p and 28% other orbitals, and the conduction band 43% W d, 13% O p and 44% other orbitals. Here d is counted on the 2+ ions' orbitals, and the other orbitals are all the rest, such as s bands and the other cations' empty shells."]}, "run_times": {"this_calculation": ["r²SCAN+U+V self-consistent Hubbard parameters by DFPT with ground states and bands (12 atoms, 9 k-points, 9-point q-mesh): 3.9 min on 16 vCPUs (Intel Xeon)."]}}